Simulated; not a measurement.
{"formula": "FeSb4O12", "space_group": "P1", "property": "Mössbauer parameters", "of": {"nucleus": "121Sb"}, "method": {"name": "r²SCAN", "program": "dft", "known_error": "In our tests its isomer shifts missed 16 measured ones by 0.5 mm/s on average, and its quadrupole couplings missed 83 measured ones of various elements, three of them Sb's, by 10% in the median."}, "notes": ["Those differ slightly, which adds to the error of any difference between the runs, and can by itself fail a check.", "The parameters are for atoms at rest. Velocities are for the γ ray of 37.13 keV. They are calculated without the U, on the structure and in the magnetic order that r²SCAN+U gave. The coupling is eQVzz, for the ground level's tabulated quadrupole moment Q of −543 mb (Stone, IAEA, INDC(NDS)-0833, 2021). A site's number counts its element's sites in the structure's order.", "The hyperfine field rests on the calculated magnetic order, leaves out its orbital and dipolar parts, and isn't given as a value. At Sb in Pd₂MnSb it was 15% too large (Phys. Rev. C 13, OSTI 7362589).", "The isomer shift is against InSb, from the density at the nucleus by a straight line that is fitted to the measured shifts of 16 sites. In our tests that line put InSb itself at +0.47 mm/s, and not at zero. How well it ranks similar crystals hasn't been tested.", "Spin–orbit coupling is left out, which can move the gradients at and beside Sb. In our tests it moved some heavy elements' by next to nothing, and Bi's in Bi₂Se₃ by over half.", "The gradients are those of the magnetic state, whose order, uneven filling of the orbitals or slight distortion can give a site a gradient or an asymmetry that the structure's symmetry forbids.", "Where the asymmetry is near 1, the signs and Vzz's axis say little.", "The remaining notes are on the crystal's structure and ground state.", "In our tests on oxides, the gap in r²SCAN with a U missed measured ones by 0.5 eV on average, and was about as often too wide as too narrow.", "r²SCAN+U can choose the wrong magnetic order, or give one to a crystal that really has none."], "structure": {"cell": {"a": 5.125, "b": 5.425, "c": 7.436, "alpha": 85.14, "beta": 89.83, "gamma": 88.48}, "sites": [["Fe", "1a", 0.0037, 0.004, 0.0031], ["Sb", "1a", 0.0041, 0.5937, 0.7847], ["Sb", "1a", 0.4927, 0.1238, 0.2956], ["Sb", "1a", 0.5003, 0.1108, 0.7778], ["Sb", "1a", 0.971, 0.5799, 0.3016], ["O", "1a", 0.1048, 0.6335, 0.0491], ["O", "1a", 0.1777, 0.9247, 0.7584], ["O", "1a", 0.1577, 0.2688, 0.3536], ["O", "1a", 0.3061, 0.782, 0.357], ["O", "1a", 0.3251, 0.4282, 0.7287], ["O", "1a", 0.3586, 0.111, 0.041], ["O", "1a", 0.627, 0.0991, 0.5374], ["O", "1a", 0.6531, 0.4361, 0.2262], ["O", "1a", 0.7174, 0.8194, 0.8676], ["O", "1a", 0.806, 0.9233, 0.2258], ["O", "1a", 0.8168, 0.2863, 0.8692], ["O", "1a", 0.8632, 0.6153, 0.5452]], "relaxed_in": "r²SCAN+U (U = 2.5 eV on Fe)", "starting_structure": "a calculated one from the Alexandria database"}, "values": {"sites": {"Sb1": {"isomer_shift_mm_per_s": 8.28, "quadrupole_coupling_mm_per_s": -3.0, "Vzz_1e21_V_per_m2": 6.84, "asymmetry": 0.62, "Vzz_axis": "towards a neighbouring O", "contact_hyperfine_field_T": null}, "Sb2": {"isomer_shift_mm_per_s": 8.34, "quadrupole_coupling_mm_per_s": -2.14, "Vzz_1e21_V_per_m2": 4.87, "asymmetry": 0.32, "Vzz_axis": "towards a neighbouring O", "contact_hyperfine_field_T": null}, "Sb3": {"isomer_shift_mm_per_s": 8.31, "quadrupole_coupling_mm_per_s": -3.07, "Vzz_1e21_V_per_m2": 6.99, "asymmetry": 0.89, "Vzz_axis": "towards a neighbouring O", "contact_hyperfine_field_T": null}, "Sb4": {"isomer_shift_mm_per_s": 8.25, "quadrupole_coupling_mm_per_s": 2.71, "Vzz_1e21_V_per_m2": -6.18, "asymmetry": 0.65, "Vzz_axis": "towards a neighbouring O", "contact_hyperfine_field_T": null}}, "mean_isomer_shift_mm_per_s": 8.3}, "ground_state": {"method": "r²SCAN+U", "program": "dft", "energy_above_hull_meV_per_atom": 114, "magnetic_order": "antiferromagnetic"}, "notes_on_the_results": {"notes": ["At Sb1 the calculation gives a contact hyperfine field of size 0.8 T.", "At Sb2 the calculation gives a contact hyperfine field of size 4.1 T.", "At Sb3 the calculation gives a contact hyperfine field of size 2.0 T.", "At Sb4 the calculation gives a contact hyperfine field of size 5.2 T.", "By Löwdin's projections, Sb1's valence shell holds 0.97 s and 1.72 p electrons, of which the p orbital along the axis of Vzz holds 0.57 electrons, and the two across it 0.58 each on average; Sb3's valence shell holds 0.97 s and 1.72 p electrons, of which the p orbital along the axis of Vzz holds 0.57 electrons, and the two across it 0.57 each on average; Sb4's valence shell holds 0.97 s and 1.72 p electrons, of which the p orbital along the axis of Vzz holds 0.58 electrons, and the two across it 0.57 each on average. These counts move charge from anions to cations, so they compare only between sites with like neighbours, and to about 0.03 electron. In our tests an imbalance of under 0.2 electron followed the gradient poorly. In a few test crystals an s electron was worth about −19 mm/s of shift, and a p electron +1."]}, "run_times": {"this_property": ["r²SCAN single point, 2 runs (34 atoms, spin-polarised): 24 s (30 k-points) and 62 s (96 k-points) on 16 vCPUs (AMD EPYC).", "r²SCAN single point with electric field gradients (34 atoms, 96 k-points, spin-polarised): 85 s on 16 vCPUs (AMD EPYC).", "r²SCAN single point (34 atoms, 96 k-points, spin-polarised): 2.0 min on 16 vCPUs (AMD EPYC).", "Together these used 78 vCPU-minutes."]}}